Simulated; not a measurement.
{"formula": "NbO(AsO4)", "space_group": "P4/n", "property": "point defect", "of": {"defect": "interstitial As"}, "method": {"name": "r²SCAN supercell at one k-point, searched from several starting structures in PBEsol, corrected for its size, and set against HSE06's band edges", "program": "VASP 6.6.1, with our DFT code for the band edges and the permittivity, and pydefect 0.10.1 for the correction"}, "notes": ["Charges from +5 to +1 were calculated, in a supercell of 84 atoms whose images lie 10.1 Å apart. There, at one mean-value k-point, away from Γ, VASP relaxed 19 defect structures with PBEsol, and then, with r²SCAN, the best at each charge that the defect held. A relaxation stops, often at its first step in the second functional, once it is predicted to gain under 4 meV more in the first or 8 meV in the second, and that gain is counted. One that runs out of steps may have up to 50 meV left. The size correction (after Kumagai and Oba) uses a static permittivity of 7.8 to 16.2 by axis.", "The remaining notes are on the crystal's structure and ground state.", "In a wide-gap oxide of Ti, V, Nb, Ta, Mo or W, the gap in r²SCAN is typically 0 to 15% below the measured edge of absorption, by our tests."], "caution": "Some of these results are doubtful; see the notes after them.", "values": {"host_band_gap_eV": 4.83, "stable_charges": [5, 3, 1], "further_charges_may_be_stable": true, "transition_levels": [{"charges": "+5/+3", "above_valence_band_eV": 2.39, "below_conduction_band_eV": 2.44}, {"charges": "+3/+1", "above_valence_band_eV": 3.52, "below_conduction_band_eV": 1.32}], "formation_energy_with_fermi_level_at_valence_band_top_eV": {"+5": -9.62, "+4": -6.54, "+3": -4.84, "+1": 2.19}, "formation_energy_with_fermi_level_in_mid_gap_eV": 2.41, "growth_for_these_energies": {"favours_the_defect": "most", "chemical_potentials_from_elements_at_0_K_eV": {"As": -0.98}, "in_equilibrium_with": ["solid Nb₉O₂₁(AsO₄) from the Materials Project", "solid As₂O₃ from the Materials Project"]}, "opposite_growth": {"chemical_potentials_from_elements_at_0_K_eV": {"As": -1.86}, "in_equilibrium_with": ["O₂ gas at 1000 K and 1 bar", "solid Nb₉O₂₁(AsO₄) from the Materials Project"], "adds_to_formation_energy_eV": 0.88}}, "structure": {"origin_choice": 2, "cell": {"a": 6.569, "c": 4.083}, "sites": [["Nb", "2c", 0.25, 0.25, 0.2932], ["As", "2a", 0.25, 0.75, 0], ["O", "2c", 0.25, 0.25, 0.7257], ["O", "8g", 0.0464, 0.6974, 0.7675]], "relaxed_in": "r²SCAN", "starting_structure": "a calculated one, made by putting other elements into a structure from the Materials Project or the Crystallography Open Database and relaxing it with the learned potential PET-OMat"}, "ground_state": {"method": "r²SCAN", "program": "our DFT code", "energy_above_hull_meV_per_atom": 0, "magnetic_order": "none"}, "notes_on_the_results": {"notes": ["Aligned by the mean electrostatic potential, HSE06's valence-band top lies 0.76 eV below r²SCAN's, and its conduction-band bottom 0.46 eV above r²SCAN's, whose gap is 3.61 eV with the supercell's settings. Unless it is said below, a deep level stays put while those edges move, so its depth changes by that edge's shift.", "The level (+5/+3) takes more than one electron at once (negative U), and there the charge +4 lies 0.69 eV higher. The level (+3/+1) takes more than one electron at once, but there the charge +2 lies 0.05 eV higher, so near that a negative U isn't shown. It isn't known whether the defect can turn negative.", "At a charge of +3, it has 4 O at 1.80 to 2.03 Å. At a charge of +1, it has 3 O at 1.77 to 2.13 Å. At a charge of +5, it has 6 O at 1.77 to 1.92 Å, and 2 O atoms have moved 0.8 Å towards it.", "From its element at 0 K, whatever else that would form, it costs 0.98 eV less.", "At a charge of +1 the defect can capture a hole from the valence-band top, which frees 3.46 eV. Its luminescence isn't settled, since its level (+2/+1) turns on whether one of its orbitals moves with a band edge, which is in doubt, so these numbers are only for information. The atoms then move, by 8.7 amu^½ Å in mass-weighted distance, and give 1.39 eV to phonons, so the emission peaks at 2.07 eV. Of that relaxation, 0.30 eV is the correction for the cell's size, mostly for the ions' polarisation beyond it. The motion and its forces are only those within the cell. By the forces that set off that motion, the phonons' mean energy is 52 meV, and so the Huang–Rhys factor is 27. That makes the band 0.63 eV wide at half its height in the cold, and 0.72 eV at 300 K. The two states' parabolas cross 0.77 eV up, which is the classical barrier to capture without light. Any error in HSE06's gap passes into these energies. This capture is at the level (+2/+1), 3.46 eV above the valence-band top and 1.37 eV below the conduction-band bottom. That isn't among the levels above, since the state at a charge of +2 misses being stable by 0.05 eV where it comes nearest. In that state, with one unpaired electron and 61% of the atoms' spin on two Nb, it has 4 O at 1.78 to 2.04 Å.", "At a charge of +5 the correction for the cell's size is 3.6 eV. It takes the charge as a point, and hasn't been tested here at so high a charge, so what rests on that state is less sure than usual.", "These further numbers aren't settled. With a calculated band mass of 0.74 free-electron masses, a hydrogen-like model would bind the electron at a charge of 0 by roughly 0.062 eV.", "No charge more negative than +1 was calculated. The defect may rearrange again to take more carriers, so which of those are stable isn't known.", "These numbers aren't settled, and are only for information. With the Fermi level at the valence-band top, the formation energy came out at −1.27 eV at a charge of +2 and 6.97 eV or less at 0. A bound isn't a run's energy, but that of the next charge with a weakly bound carrier added.", "O₂ is taken as no richer than at 1000 K and 1 bar, and all else is at 0 K. With the Fermi level less than 1.92 eV above the valence-band top its energy is below zero, so it would form until it had pushed the Fermi level back.", "The size correction reaches 3.6 eV, so the energy at a charge of +5, +4 and +3 is less sure. Each charge's spin was chosen at a k-point that splits degenerate levels, and in PBEsol unless another came close there, so a higher one may be the true one. Only its likeliest places were calculated, so a lower one may have been missed. Only the nearest neighbours are listed, so longer bonds may be left out. In such a compound of Nb, HSE06's gap may be too wide as well as too narrow, and the levels' depths err with it. The edges' error also passes into the formation energies of charged states, and of those with a shallow or localised carrier."], "on_the_method": {"known_error": "This sort of defect wasn't checked systematically, but donors' levels deeper than 0.1 eV were 0.4 eV from measured ones on average, and anion vacancies' 0.6 eV; formation energies were 0.5 eV off for Schottky and Frenkel pairs, nearly all in halides, and a like calculation of neutral oxygen vacancies was 0.8 eV off."}}, "run_times": {"this_property": ["Our DFT code, r²SCAN single point (14 atoms, 48 k-points): 6 s on 4 vCPUs (AMD EPYC).", "Our DFT code, HSE06 single point with band energies (14 atoms, 45 k-points, bands at 2 k-points): 24 s on 16 vCPUs (Intel Xeon).", "Our DFT code, r²SCAN single point with band energies (14 atoms, 128 k-points, bands at 4 k-points): 11 s on 4 vCPUs (Intel Xeon).", "Our DFT code, r²SCAN DFPT Γ-point phonons, permittivity and Born charges with their ground state (14 atoms, 48 k-points, further k-points of its own for the field's response): 87 s on 4 vCPUs (AMD EPYC).", "pydefect, finite-size charge corrections, 26 runs: 2 to 4 s each on 4 vCPUs, summing to 64 s.", "Its runs, timed or not, include those on the perfect crystal, and any on an element, but not those behind its hull of competing phases."]}}